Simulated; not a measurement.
{"formula": "KVO2(SeO4)·3H2O", "space_group": "P2_1", "property": "spin–orbit splittings at the band edges", "method": {"name": "r²SCAN with spin–orbit coupling", "program": "dft", "known_error": "In our tests on 11 semiconductors with no atom heavier than tellurium, r²SCAN's split-off energies were typically 5% under the measured ones (in Carrier and Wei, arXiv:cond-mat/0403409), while its gaps are usually too narrow, and its spin splittings have had only one test against measurement (Sakano et al., arXiv:1205.3005)."}, "notes": ["The bands, and so the gap, were made self-consistent with spin–orbit coupling, with no atom moved.", "Coordinates of k are in the reciprocal axes of the conventional cell.", "The remaining notes are on the crystal's structure and ground state.", "In a chromate or an alkali metal's vanadate, the gap in r²SCAN can be too wide, as four were by 15 to 23% in our tests."], "values": {"r²SCAN_gap_without_the_coupling_eV": 3.25, "r²SCAN_gap_with_the_coupling_eV": 3.24, "valence_top_at": "near k = (0.25, 0, 0.12)", "conduction_bottom_at": "zone-boundary point k = (0.5, 0, 0)", "valence_spin_splitting_meV": 2, "conduction_spin_splitting_meV": 0, "conduction_spin_splitting_coefficient_α_eV_Å": "under 0.05"}, "structure": {"cell": {"a": 6.36, "b": 9.784, "c": 6.654, "beta": 107.19}, "sites": [["K", "2a", 0.185, 0.0035, 0.1781], ["V", "2a", 0.1196, 0.3487, 0.3868], ["H", "2a", 0.0355, 0.1164, 0.6537], ["H", "2a", 0.1809, 0.6194, 0.2698], ["H", "2a", 0.2673, 0.5573, 0.6938], ["H", "2a", 0.3098, 0.4246, 0.8178], ["H", "2a", 0.3914, 0.6843, 0.0844], ["H", "2a", 0.4785, 0.206, 0.6853], ["Se", "2a", 0.42, 0.8535, 0.7329], ["O", "2a", 0.0451, 0.2967, 0.1462], ["O", "2a", 0.0574, 0.5613, 0.2831], ["O", "2a", 0.1687, 0.8765, 0.5642], ["O", "2a", 0.1893, 0.208, 0.5261], ["O", "2a", 0.2038, 0.4664, 0.6964], ["O", "2a", 0.374, 0.7159, 0.2167], ["O", "2a", 0.4255, 0.4084, 0.415], ["O", "2a", 0.4595, 0.692, 0.7906], ["O", "2a", 0.4589, 0.9501, 0.938]], "relaxed_in": "r²SCAN", "starting_structure": "a calculated one from the Materials Project"}, "ground_state": {"method": "r²SCAN", "program": "dft", "energy_above_hull_meV_per_atom": 2, "magnetic_order": "none"}, "notes_on_the_results": {"notes": ["Without the coupling, neither edge is a threefold level that lies clear of the other bands, so no split-off energy is given.", "Spins at the valence edge: the band's two branches lie 1.6 meV apart. The edge is a valley away from the k-points at which time reversal makes them meet, so it has no linear coefficient.", "Spins at the conduction edge: the band's two branches lie within 1 meV of each other. Near the zone-boundary point k = (0.5, 0, 0) they have no splitting that is linear in k, or one with a coefficient under 0.05 eV Å. The fit gives about 0.027, which is too small to be resolved here."]}, "run_times": {"this_property": ["r²SCAN+SOC single point with band energies (36 atoms, 24 k-points, with a search for the band edges over many further k-points): 1.9 min on 16 vCPUs (AMD EPYC)."]}}